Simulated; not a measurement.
{"fragment": "C", "formula": "C", "face": "Rh(211)", "about": "Part of a network of reactions for the thermal atomic layer deposition of Rh on itself. The slab was cut from the crystal at rev-vdW-DF2's lattice (a = 3.811 Å), and is 8.4 Å thick, with its lowest 50% of atoms held. It has (111) terraces three atoms wide, between (100) steps. In rev-vdW-DF2's tests of this slab with Cl, CO and an adatom, a finer k-mesh than the energies' moved an energy of adsorption by up to 0.02 eV (1.3%), a wider cell (where the site was the same) by 0.006 eV (0.4%), and more held layers by 0.03 eV (1.7%), where the percentages are of those energies' mean size. The clean slab has no moment in rev-vdW-DF2, but r²SCAN+rVV10 has a magnetic state that is 2 meV an atom lower, which isn't used.", "method": "Plane-wave PAW DFT. rev-vdW-DF2 made the structures and vibrations, from starts that learned potentials proposed, and r²SCAN+rVV10, optB88-vdW and RPBE are single points on those structures. optB88-vdW is close kin to rev-vdW-DF2, so their agreement shows little, and RPBE has no dispersion, so it binds large fragments too weakly. A star marks what is adsorbed. Each fragment is alone in its cell on a clean face, where a film that grows is crowded and rough. Energies are electronic, with no zero-point energy unless they say so. The slab is Rh72, with its lowest 36 atoms held, in a cell of 1.07 nm² by 22.5 Å, with a dipole correction. Its k-mesh is 2×2 shifted for structures and 3×3 for energies, which are extrapolated from a Gaussian smearing of 0.2 eV. Each energy had a search for lower electronic states. rev-vdW-DF2's also tested for a magnet, and the other methods have spin only where it found one. Free molecules and solids were relaxed in rev-vdW-DF2 too, in cells and meshes of their own, and each method has one cutoff for them and the slab. Atoms count as bonded within 1.22 times the sum of their covalent radii plus 0.1 Å, and hollows of different stacking aren't told apart. Wavenumbers are with the slab held still, so by the reduced mass the stretch of a bond to one of its atoms is too low, by up to about half where that atom is much the lighter.", "search": "The learned potential PET-MAD relaxed 32 starts, which were made by docking it at random sites. Another learned potential relaxed 48 more starts. DFT relaxed 2 of the proposed structures.", "known_errors": ["Against 9 binding energies of H, O and small molecules on Ru, Rh and Ir, derived from measurements, the mean absolute error was 0.33 eV (29% of the mean size) in rev-vdW-DF2, 0.49 (43%) in r²SCAN+rVV10, 0.33 (29%) in optB88-vdW and 0.29 (25%) in RPBE. In rev-vdW-DF2, all of them were too strong. RPBE's error is mostly that of NH₃ and two alkanes, which it binds too weakly or not at all. In rev-vdW-DF2, 7 differences between them of over 0.2 eV (0.61 on average) were 25% off, and 100% had the right sign. So rev-vdW-DF2 missed our pass mark (0.2 eV and 25%, with differences under 50% off and 85% right in sign). Trends between faces are barely tested. No measured case had a halogen, a precursor or a large ligand, or was on Mo or a compound.", "A random 75 early fragments were searched again, about three times as hard and from another seed. In rev-vdW-DF2 that found a state over 0.1 eV lower (3% of a mean formation energy) in 6 of them, by at most 0.8 eV. The larger ones among them had had about 50 to 65 starts on PET-MAD, where later ones have 112."], "formation_energy_eV": {"reaction": "CH4(g) → C* + 2 H2(g)", "rev-vdW-DF2": 0.93, "r²SCAN+rVV10": 0.93, "optB88-vdW": 1.07, "RPBE": 1.34, "range": "0.41 eV, 38% of their mean size (0.14 eV without RPBE)", "signs": "agree"}, "in_rev-vdW-DF2": {"bonded": "C to 5 Rh", "bonds_to_the_slab_Å": {"C1–Rh(s)": [1.97, 1.97, 2.0, 2.0, 2.09]}, "bader_charge_e": -0.52, "work_function_eV": {"clean": 5.15, "with_it": 5.18}, "d_band_centre_of_the_bonded_atoms_when_clean_eV": -1.84, "largest_move_of_a_slab_atom_Å": 0.16, "wavenumbers_cm-1": "318 549 554", "poses_and_their_eV_above_it_on_the_structures_mesh": [["C to 5 Rh", 0.0], ["C to 3 Rh", 0.29]], "structure_Å": "C1 0.00 0.00 -0.48; Rh(s) -0.71 -0.87 -2.25; Rh(s) 1.80 0.01 -1.35; Rh(s) -0.35 1.77 -1.35; Rh(s) -1.87 -0.03 0.13; Rh(s) 0.35 -1.84 0.13"}, "run_times": ["a search for a fragment's poses with the learned potential PET-MAD (73 atoms): 63 s on 16 vCPUs (AMD EPYC).", "relaxations with a learned potential, and not DFT (73 atoms): 4 s on one shared H100.", "rev-vdW-DF2 relaxation of a slab, 3 runs (72 to 73 atoms): 34 to 55 s each on 16 vCPUs (AMD EPYC).", "rev-vdW-DF2 single point on a slab, with a search for lower electronic states, 3 runs (72 to 73 atoms): 15 to 302 s each on 16 vCPUs (AMD EPYC).", "r²SCAN+rVV10 single point on a slab, with a search for lower electronic states, 2 runs (72 to 73 atoms): 139 to 156 s each on 16 vCPUs (AMD EPYC).", "optB88-vdW single point on a slab, with a search for lower electronic states, 2 runs (72 to 73 atoms): 33 to 112 s each on 16 vCPUs (AMD EPYC, Intel Xeon).", "RPBE single point on a slab, with a search for lower electronic states, 2 runs (72 to 73 atoms): 38 to 42 s each on 16 vCPUs (AMD EPYC).", "rev-vdW-DF2 force constants of an adsorbate by finite differences in the DFT code (73 atoms): 113 s on 16 vCPUs (AMD EPYC)."]}